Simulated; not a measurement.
{"material": "amorphous Al₅₈Hf₄₂ oxide", "family": "amorphous high-κ oxides", "design": {"base": "Al", "second": "Hf", "second_percent": 42, "third": null, "third_percent": 0, "fourth": null, "fourth_percent": 0, "nitrogen": 0}, "nominal_atomic_percent": {"Al": 21.4, "Hf": 15.5, "O": 63.1}, "method": "One cell of this glass, which learned potentials quenched from the melt and DFT then relaxed. One cell's values scatter about the glass's. Springs kept the hot anions from pairing. So fast a quench leaves more disorder than a real glass has, and the composition may really crystallise or unmix. VASP then calculated the cells in r²SCAN+rVV10 at one k-point, without spin. A cell counts as relaxed if no force is over 0.15 eV/Å. A learned potential proposes how the ions follow a strain or a field, and directions in which it slides are pinned. That can leave one cell's modulus a fifth too high. The moduli are Voigt's averages, an upper bound. Neighbours are counted within 1.32 times the cation's usual distance to its three nearest anions, and their means are over the cations. The mean bond length averages each kind of bond's median. The formation energy is from the elements' crystals and molecules, whose runs had their own cutoff and k-meshes, with no correction. The electrons' responses are plain r²SCAN's. The spectrum is of independent electrons on a finer mesh, with the empty bands raised by HSE06's shift. Tauc's line is fitted where α is 30,000 to 200,000 per cm, and no gap is given where it ends well below the cells' lowest transitions. The index is at 633 nm, from ε∞ in a finite field, with that spectrum's dispersion.", "check_against_measurements": {"summary": "Against measurements on dense films and bulk glasses of oxides and oxynitrides, this method's mean error, and its root-mean-square error in a change, were: density 1% low and 5% (45 cases); Young's modulus 18% low and 21% (29 cases); index 1% high and 3% (34 cases); dielectric constant κ 3% low and 37% (76 cases); Tauc gap 13% low and 23% (31 cases, and 1 with no value). Over amorphous materials of all sorts, they were 1% high and 2% for 50 bond lengths, and 1% high and 13% for 53 coordination numbers. No formation energy or thermal conductivity was compared.", "properties": {"density": {"bar": "met", "least_change_taken_as_resolved": "12%"}, "Young's modulus": {"bar": "missed, with an error in a change of 21% (23% among films), against a bar of 11% and 64% for predicting no change", "least_change_taken_as_resolved": "26%"}, "refractive index": {"bar": "missed, with an error in a change of 4.1% among films, against a bar of 3.5% and 19% for predicting no change", "least_change_taken_as_resolved": "7%"}, "dielectric constant κ": {"bar": "missed, with an error in a change of 37% (45% among films), against a bar of 15% and 90% for predicting no change", "least_change_taken_as_resolved": "57%"}, "Tauc gap": {"bar": "missed, with an error in a change of 23%, against a bar of 9% and 39% for predicting no change", "least_change_taken_as_resolved": "26%"}, "mean bond length": {"bar": "missed, with an error in a change of 2.7% among films, against a bar of 2% and 22% for predicting no change", "least_change_taken_as_resolved": "4%"}, "mean coordination number": {"bar": "missed, with an error in a change of 13% (15% among films), against a bar of 10% and 69% for predicting no change", "least_change_taken_as_resolved": "17%"}}}, "atoms_in_the_cell": {"Al": 22, "Hf": 15, "O": 63}, "density_g_per_cm3": 6.462, "youngs_modulus_gpa": 182.454, "mean_coordination": 5.514, "mean_bond_length_angstrom": 1.957, "formation_energy_ev_per_atom": -3.45, "bulk_modulus_gpa": 150.972, "shear_modulus_gpa": 70.251, "failures": [], "structure_from_the_learned_potential": {"cubic_cell_side_angstrom": 10.34, "positions_angstrom": {"Al": [[9.846, 8.744, 0.571], [0.634, 4.651, 3.923], [7.227, 9.814, 7.341], [2.833, 10.177, 1.074], [4.269, 3.296, 8.709], [0.208, 9.648, 3.165], [8.325, 8.483, 5.179], [1.032, 7.502, 5.624], [2.277, 4.928, 7.256], [5.429, 4.172, 3.551], [3.472, 2.777, 5.638], [7.199, 2.63, 7.755], [6.325, 1.632, 5.1], [8.157, 8.256, 2.373], [4.689, 6.22, 9.17], [7.88, 5.643, 3.854], [6.125, 5.203, 6.488], [9.786, 9.233, 7.87], [4.029, 7.345, 1.138], [9.828, 4.221, 1.637], [1.662, 1.742, 3.028], [10.208, 4.475, 9.468]], "Hf": [[4.989, 1.477, 1.688], [2.201, 8.805, 8.907], [5.296, 9.091, 3.625], [9.627, 5.14, 6.553], [7.718, 6.674, 9.292], [8.838, 1.37, 10.087], [8.127, 1.134, 2.792], [9.641, 1.802, 5.725], [3.415, 6.07, 4.308], [4.673, 8.386, 6.879], [6.244, 9.545, 10.258], [2.289, 10.2, 5.761], [1.436, 1.873, 8.618], [2.72, 4.085, 1.077], [6.894, 3.927, 0.765]], "O": [[5.757, 9.276, 8.245], [5.071, 3.074, 0.08], [6.714, 5.131, 2.659], [10.339, 2.721, 9.875], [1.044, 1.281, 6.626], [7.949, 2.147, 4.565], [6.551, 8.947, 2.016], [6.217, 0.621, 3.646], [5.922, 6.577, 7.616], [3.571, 7.462, 8.422], [6.121, 2.9, 2.473], [3.061, 2.11, 1.844], [9.544, 7.195, 5.627], [0.245, 8.386, 9.411], [8.211, 7.958, 0.459], [9.424, 5.077, 3.165], [10.04, 8.157, 2.2], [3.794, 4.564, 2.895], [9.35, 0.033, 1.211], [7.739, 5.177, 5.614], [0.899, 4.034, 7.989], [2.709, 3.067, 9.707], [1.095, 6.136, 6.789], [7.565, 2.835, 9.454], [3.751, 4.953, 8.23], [3.686, 5.77, 0.43], [5.875, 3.734, 7.491], [2.595, 1.616, 4.59], [6.964, 0.952, 1.034], [0.873, 4.898, 0.582], [3.25, 9.826, 7.495], [1.145, 9.022, 4.552], [6.664, 1.194, 6.781], [5.273, 5.451, 4.956], [8.766, 3.048, 7.061], [0.089, 3.728, 5.288], [8.717, 4.994, 0.398], [3.382, 2.374, 7.38], [8.248, 8.227, 8.025], [4.565, 0.214, 0.139], [5.388, 7.656, 10.329], [6.603, 8.811, 5.744], [3.125, 7.459, 5.713], [9.13, 5.54, 8.428], [1.41, 6.191, 4.118], [2.825, 4.413, 5.618], [1.49, 0.127, 2.217], [10.074, 0.525, 8.666], [1.011, 8.808, 7.055], [8.69, 9.595, 3.676], [2.071, 0.328, 9.814], [8.887, 9.993, 6.359], [2.758, 8.449, 0.599], [8.742, 2.753, 1.643], [5.09, 2.854, 4.881], [7.63, 0.158, 9.023], [1.098, 3.505, 2.641], [6.254, 5.377, 9.834], [4.054, 10.119, 2.495], [10.287, 1.213, 3.777], [4.23, 7.409, 2.917], [4.246, 9.741, 5.251], [7.67, 7.363, 3.807]]}}, "structure_relaxed_by_dft": {"cubic_cell_side_angstrom": 10.321, "positions_angstrom": {"Al": [[9.834, 8.719, 0.569], [0.633, 4.641, 3.91], [7.218, 9.791, 7.33], [2.833, 10.161, 1.074], [4.269, 3.275, 8.691], [0.198, 9.636, 3.148], [8.315, 8.466, 5.164], [1.034, 7.489, 5.601], [2.277, 4.919, 7.242], [5.416, 4.16, 3.55], [3.455, 2.771, 5.625], [7.189, 2.602, 7.751], [6.297, 1.613, 5.094], [8.136, 8.249, 2.361], [4.682, 6.198, 9.151], [7.862, 5.637, 3.848], [6.119, 5.182, 6.485], [9.774, 9.211, 7.853], [4.039, 7.333, 1.132], [9.805, 4.23, 1.622], [1.65, 1.738, 3.017], [10.192, 4.477, 9.437]], "Hf": [[4.981, 1.457, 1.709], [2.201, 8.782, 8.897], [5.297, 9.059, 3.636], [9.618, 5.137, 6.538], [7.687, 6.657, 9.28], [8.833, 1.374, 10.076], [8.106, 1.141, 2.787], [9.629, 1.799, 5.714], [3.407, 6.068, 4.291], [4.671, 8.379, 6.872], [6.248, 9.541, 10.235], [2.295, 10.168, 5.745], [1.44, 1.866, 8.598], [2.711, 4.077, 1.074], [6.871, 3.913, 0.768]], "O": [[5.749, 9.261, 8.24], [5.062, 3.048, 0.08], [6.691, 5.128, 2.656], [0.004, 2.728, 9.86], [1.047, 1.266, 6.611], [7.924, 2.129, 4.57], [6.534, 8.954, 2.011], [6.193, 0.618, 3.633], [5.926, 6.558, 7.614], [3.57, 7.434, 8.398], [6.123, 2.888, 2.482], [3.05, 2.1, 1.84], [9.524, 7.172, 5.611], [0.244, 8.356, 9.388], [8.183, 7.957, 0.456], [9.402, 5.071, 3.16], [10.018, 8.134, 2.198], [3.783, 4.555, 2.89], [9.326, 0.022, 1.219], [7.723, 5.157, 5.602], [0.893, 4.024, 7.959], [2.701, 3.065, 9.688], [1.105, 6.136, 6.782], [7.559, 2.837, 9.443], [3.75, 4.934, 8.21], [3.68, 5.761, 0.424], [5.869, 3.713, 7.482], [2.575, 1.62, 4.578], [6.954, 0.964, 1.024], [0.869, 4.909, 0.57], [3.244, 9.802, 7.49], [1.129, 9.012, 4.538], [6.64, 1.18, 6.768], [5.252, 5.443, 4.962], [8.756, 3.028, 7.059], [0.093, 3.716, 5.274], [8.685, 5.005, 0.398], [3.373, 2.357, 7.363], [8.227, 8.221, 8.018], [4.555, 0.201, 0.153], [5.396, 7.644, 10.305], [6.59, 8.783, 5.732], [3.118, 7.494, 5.674], [9.106, 5.532, 8.407], [1.402, 6.185, 4.116], [2.815, 4.408, 5.605], [1.479, 0.129, 2.201], [10.066, 0.517, 8.655], [1.016, 8.791, 7.034], [8.67, 9.58, 3.673], [2.076, 0.328, 9.798], [8.873, 9.974, 6.341], [2.759, 8.429, 0.601], [8.727, 2.757, 1.637], [5.073, 2.847, 4.873], [7.617, 0.191, 8.987], [1.093, 3.501, 2.623], [6.229, 5.359, 9.819], [4.039, 10.084, 2.504], [10.259, 1.22, 3.757], [4.237, 7.392, 2.907], [4.268, 9.772, 5.256], [7.636, 7.358, 3.798]]}}, "run_times": ["melt and quench on the learned potential PET-MAD-S 1.6 (with VASP's single points, to correct its pressure), 6 runs (100 to 103 atoms): 4,979 to 7,519 s each on 4 vCPUs (AMD EPYC, Intel Xeon).", "r²SCAN+rVV10 relaxation in VASP, 6 runs (100 to 103 atoms): 258 to 501 s each on 16 vCPUs (AMD EPYC, Intel Xeon).", "r²SCAN response to a field in VASP, 4 runs (103 atoms): 669 to 1,270 s each on 16 vCPUs (AMD EPYC, Intel Xeon).", "r²SCAN+rVV10 force constants in VASP, 4 runs (103 atoms): 448 to 1,754 s each on 16 vCPUs (AMD EPYC, Intel Xeon).", "r²SCAN+rVV10 elastic constants in VASP, 6 runs (100 to 103 atoms): 654 to 1,549 s each on 16 vCPUs (AMD EPYC, Intel Xeon).", "HSE06 levels in VASP, 4 runs (103 atoms): 117 to 196 s each on 16 vCPUs (AMD EPYC, Intel Xeon).", "r²SCAN optical spectrum in VASP, 4 runs (103 atoms): 422 to 688 s each on 16 vCPUs (AMD EPYC, Intel Xeon)."]}